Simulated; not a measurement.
{"formula": "Mg2Au4ZnIn", "space_group": "R-3m", "property": "optical response and colour of a metal", "method": {"name": "r²SCAN", "program": "dft", "known_error": "In our tests on 21 metals, its reflectance near 633 nm missed the measured one by 4 percentage points in the median, but by 19 to 28 in copper, TiN and AuAl₂, and in an earlier test by 38 in VN."}, "notes": ["The spectrum is that of independent particles, without local fields or spin–orbit coupling. The free electrons' damping isn't calculated, but taken as 0.1 eV. The transitions between bands are smeared by 0.1 eV, and their lifetimes, which would smooth peaks and dips, are left out.", "A reflectance is a flat surface's at normal incidence, and the colour is that of its mirror reflection in daylight. They and ε are means over polarisations. The film is free-standing and has that mean ε, and the sunlight is AM1.5G. The sphere is far smaller than the wavelength, and a value for a range is a mean over photon energy. The dip is the lowest clear local minimum from 390 to 750 nm, and its place is only rough.", "r²SCAN puts the filled d bands of Au too high, so any transitions from them begin too low, in a true metal by some tenths of an eV.", "The lowest plasmon is taken as the first energy at which ε₁ rises through zero with an ε₂ under 2, or under 5 if that zero is sharp."], "structure": {"cell": {"a": 4.61, "c": 22.893}, "sites": [["Mg", "6c", 0, 0, 0.2506], ["Au", "6c", 0, 0, 0.118], ["Au", "6c", 0, 0, 0.3705], ["Zn", "3a", 0, 0, 0], ["In", "3b", 0, 0, 0.5]], "relaxed_in": "r²SCAN", "starting_structure": "a calculated one from the Alexandria database"}, "values": {"unscreened_plasma_energy_of_free_electrons_eV": 8.12, "least_unscreened_plasma_energy_over_polarisations_eV": 7.96, "polarisation_of_plasmon_and_onset": "none, as they are those of the mean ε", "lowest_plasmon_eV": null, "interband_onset_eV": null, "reflectance_percent": {"450 nm": 84, "550 nm": 83, "633 nm": 78, "650 nm": 77}, "permittivity_at_633_nm": {"ε1": -26, "ε2": 27}, "dip_in_reflectance": {"wavelength_nm": 710, "reflectance_percent": 75}, "interband_ε2": {"0.5 eV": 66, "0.75 eV": 47, "1 eV": 26, "1.25 eV": 23, "1.5 eV": 28, "2 eV": 24, "3 eV": 4.3, "5 eV": 3.6}, "plasmonic_quality_−ε1/ε2_at_633_nm": 0.98, "colour_CIELAB": {"L*": 93, "a*": -2, "b*": -1, "C*": 2}, "sunlight_absorbed_by_an_opaque_piece_percent": 18, "daylight_through_a_10_nm_film_percent": 17, "width_of_hyperbolic_range_eV": 0.0, "absorption_of_a_small_sphere_in_water_um2_per_um3": {"400 to 700 nm": 8.4, "700 to 1350 nm": 2.7}, "mean_interband_ε2_from_800_to_2500_nm": 35}, "ground_state": {"method": "r²SCAN", "program": "dft", "energy_above_hull_meV_per_atom": 24, "magnetic_order": "none"}, "notes_on_the_results": {"notes": ["The free electrons' plasma energy is 8.12 eV (8.2 across c and 8.0 along c). The mean ε₁ first rises through zero at 7.65 eV, but with an ε₂ of 2.5 that is too damped to count as a plasmon. With such a loss a zero counts only if its width is under a fifth of its energy, and this one's width is 5.37 eV. The mean ε has no plasmon up to 21 eV.", "Up to 8 eV, the mean ε₂ of the transitions between bands has a local peak of 3.6 at 5.0 eV. It is already over 1 at 0.3 eV, the lowest energy that is looked at, so no onset is given.", "At 633 nm, depending on the polarisation, it reflects 77% across c and 80% along c, a contrast of 2 points by the unrounded values.", "Between 0.5 and 5 eV, a small sphere of it in water absorbs with its most prominent peak at 4.24 eV, where its cross-section for each volume is 154 μm² per μm³ and ε is −3.3 + 2.7i. The sphere's plasmon needs ε₁ near −3.5 and a small ε₂."]}, "run_times": {"this_property": ["r²SCAN single point with independent-particle optics (8 atoms, 500 k-points, 104 bands, k·p interpolation between the k-points): 55 s on 4 vCPUs (AMD EPYC)."]}}